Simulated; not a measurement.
{"formula": "HfNbRu2", "space_group": "Pmma", "property": "Mössbauer parameters", "of": {"nucleus": "99Ru"}, "method": {"name": "r²SCAN", "program": "dft", "known_error": "In our tests its isomer shifts missed 11 measured ones by 0.06 mm/s on average, of a range of 1.9."}, "notes": ["The parameters are for atoms at rest. Velocities are for the γ ray of 89.4 keV. The coupling is eQVzz, for the excited level's tabulated quadrupole moment Q of +231 mb (Stone, IAEA, INDC(NDS)-0833, 2021). A site's number counts its element's sites in the structure's order.", "The hyperfine field rests on the calculated magnetic order, leaves out its orbital and dipolar parts, which can be as large, and isn't given as a value. In our tests on two oxides, with parallel spins, it was 0.9 and 2.9 times the measured one.", "The isomer shift is against Ru metal, from the density at the nucleus by a straight line that is fitted to the measured shifts of 11 sites. Four of those are complex ions, which we calculated in salts of our own choice. We haven't compared this nucleus's calculated couplings with measured ones.", "Spin–orbit coupling is left out, which can move the gradients at and beside Hf. In our tests it moved some heavy elements' by next to nothing, and Bi's in Bi₂Se₃ by over half.", "The gradients are those of the magnetic state, whose order, uneven filling of the orbitals or slight distortion can give a site a gradient or an asymmetry that the structure's symmetry forbids."], "caution": "The crystal's structure or ground state is in some doubt; see the notes after the results.", "values": {"sites": {"Ru1": {"isomer_shift_mm_per_s": 0.0, "quadrupole_coupling_mm_per_s": -0.12, "Vzz_1e21_V_per_m2": -1.59, "asymmetry": 0.08, "Vzz_axis": "along a", "contact_hyperfine_field_T": null}, "Ru2": {"isomer_shift_mm_per_s": -0.08, "quadrupole_coupling_mm_per_s": 0.08, "Vzz_1e21_V_per_m2": 1.08, "asymmetry": 0.48, "Vzz_axis": "along a", "contact_hyperfine_field_T": null}}, "mean_isomer_shift_mm_per_s": -0.04}, "structure": {"cell": {"a": 4.513, "b": 3.196, "c": 9.038}, "sites": [["Hf", "2e", 0.25, 0, 0.1277], ["Nb", "2e", 0.25, 0, 0.6187], ["Ru", "2f", 0.25, 0.5, 0.3745], ["Ru", "2f", 0.25, 0.5, 0.8714]], "relaxed_in": "r²SCAN", "starting_structure": "a calculated one from the Alexandria database"}, "ground_state": {"method": "r²SCAN", "program": "dft", "energy_above_hull_meV_per_atom": 52, "magnetic_order": "ferromagnetic", "kind_of_order_is_decided_in_this_method": false}, "notes_on_the_results": {"notes": ["At Ru1 the calculation gives a contact hyperfine field of +0.4 T, counted as positive along the crystal's net spin moment.", "At Ru2, a coarser mesh of k-points changes the quadrupole coupling by 0.01 mm/s.", "At Ru2 the calculation gives a contact hyperfine field of −2.6 T, counted as positive along the crystal's net spin moment.", "By Löwdin's projections, Ru1's d orbitals hold 7.34 electrons, and dxy + dx²−y² − (dxz + dyz)/2 − dz² is +0.03, with z along the axis of Vzz; Ru2's d orbitals hold 7.39 electrons, and dxy + dx²−y² − (dxz + dyz)/2 − dz² is −0.03, with z along the axis of Vzz. These counts move charge from anions to cations, so they compare only between sites with like neighbours, and to about 0.03 electron. A positive imbalance makes Vzz more positive, but uneven p orbitals, which aren't counted, often outweigh it.", "The remaining notes are on the crystal's structure and ground state.", "The magnetic order is undecided, since the lowest states are too close to rank with confidence. DFT often gives a metal weak moments that the real one lacks, so this one's may not be real."]}, "run_times": {"this_property": ["r²SCAN single point with electric field gradients, 2 runs (8 atoms, spin-polarised): 84 s (1,400 k-points) and 2.4 min (3,080 k-points) on 16 vCPUs (Intel Xeon).", "r²SCAN single point (8 atoms, 640 k-points, spin-polarised): 21 s on 16 vCPUs (AMD EPYC).", "Together these used 67 vCPU-minutes."]}}